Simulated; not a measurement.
{"formula": "Hf3Sn2S8", "space_group": "C2/m", "property": "orbital make-up of the electronic states", "method": {"name": "r²SCAN, with Löwdin's projections of the states", "program": "our DFT code", "known_error": "In our tests on 61 crystals, our DFT code and VASP agreed within 0.05 eV on a centre and 1 point on a share nine times in ten, but another choice of orbitals often changes a share by 10 to 60% of itself, and typically moves a centre by 0.1 eV, or by 0.3 for an early metal's d and 0.7 for a metal's p."}, "notes": ["Our DFT code projects the states on free atoms' orbitals, made orthogonal by Löwdin's method, and our own script averages over energy, so counts and shares are approximate.", "A shell's centre is the mean energy of the middle 80% of its filled states, over all its element's atoms, and its marks are the means around their 10% and 90% points. Its count includes its share of the bonds, so a formally empty shell has one too.", "Energies are from the valence-band top, and states are counted down to −17 eV. A shell may have gaps between its marks, so its centre is a mean and needn't be a level. Weight in a distant band can pull a mark far out, and the centre too.", "The shares of the highest filled and the lowest empty state are means over any states that are degenerate with them. Those within 0.3 eV can differ, since a flatter band nearby can outweigh that state.", "The rest of the states lies in shells that aren't named, such as most elements' outer s, or in no orbital, as between the atoms. Most metals' empty p shells aren't projected on, so their neighbours' counts and shares take in part of that weight.", "These states are calculated without spin–orbit coupling, which would split Hf 5d and Sn 5p."], "values": {"filled_shells": {"Hf 5d": {"electrons_per_atom": 2.6, "centre_eV": null, "lower_mark_eV": null, "upper_mark_eV": -1.7}, "Sn 5s": {"electrons_per_atom": 1.9, "centre_eV": -5.44, "lower_mark_eV": -9.1, "upper_mark_eV": -0.7}, "Sn 5p": {"electrons_per_atom": 1.5, "centre_eV": null, "lower_mark_eV": null, "upper_mark_eV": -1.4}, "S 3p": {"electrons_per_atom": 4.7, "centre_eV": -3.0, "lower_mark_eV": -5.0, "upper_mark_eV": -1.2}}, "shares_within_0.3_eV_of_the_valence_band_top_percent": {"S 3p": 63, "Sn 5s": 23, "Hf 5d": 6, "Sn 5p": 4, "the rest": 3}, "shares_within_0.3_eV_of_the_conduction_band_bottom_percent": {"Hf 5d": 71, "Sn 5p": 13, "S 3p": 9, "the rest": 6}, "shares_of_the_highest_filled_state_percent": {"S 3p": 64, "Sn 5s": 26, "Hf 5d": 3, "Sn 5p": 3, "the rest": 3}, "shares_of_the_lowest_empty_state_percent": {"Hf 5d": 76, "Sn 5p": 14, "S 3p": 4, "the rest": 6}}, "structure": {"cell": {"a": 14.277, "b": 7.403, "c": 6.442, "beta": 108.07}, "sites": [["Hf", "2a", 0, 0, 0], ["Hf", "4h", 0, 0.2565, 0.5], ["Sn", "4i", 0.2902, 0, 0.8552], ["S", "4i", 0.1021, 0, 0.3994], ["S", "4i", 0.3886, 0, 0.5552], ["S", "8j", 0.1069, 0.2353, 0.8976]], "relaxed_in": "r²SCAN", "starting_structure": "a calculated one from the Alexandria database"}, "ground_state": {"method": "r²SCAN", "program": "our DFT code", "energy_above_hull_meV_per_atom": 64, "magnetic_order": "none"}, "notes_on_the_results": {"notes": ["Part of Hf 5d lies far down, among the s bands, which pull its lower mark down to −12.2 eV, and can pull its centre too, which comes out at −4.34 eV, so neither is given as a value.", "Part of Sn 5p lies far down, among the s bands, which pull its lower mark down to −12.8 eV, and can pull its centre too, which comes out at −4.63 eV, so neither is given as a value.", "The remaining notes are on the crystal's structure and ground state.", "At its size, the gap in r²SCAN is typically 20 to 40% too narrow, by our tests, and can be under half the real one."]}, "run_times": {"this_property": ["Our DFT code, r²SCAN single point with density of states (13 atoms, 5×5×5 k-mesh, 9×9×9 k-mesh for the density of states): 42 s on 16 vCPUs (AMD EPYC)."]}}